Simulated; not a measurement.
{"series": "Ions by the loss of PF3 from Rh(PF3)ₙ, in the gas", "what_changes": "the number of PF3 ligands, n", "about": "These values are gathered from the members' own records, and the series may have further members that aren't given here. A pair of members is compared in the methods that have both. The methods disagree on it if two put it in opposite orders, each by more than any stated margin, and it's otherwise too close to tell if one is within that margin. Signs are counted likewise. A percentage is null where the mean size is within the margin. Agreement between methods doesn't show that they're right.", "quantities": [{"quantity": "the threshold at 0 K of dissociative attachment, with the electron on what is lost, in eV", "methods_and_checks": ["A threshold is the least energy that an electron has to bring for the parts at rest, with no barrier or resonance calculated, and a negative one means that the step gives out energy. Single points in PySCF, in a triple-zeta basis with diffuse functions (quadruple zeta for CCSD(T)), on ωB97X-D3(BJ) structures, with a shared spin–orbit shift and, unless the value is vertical, zero-point energy. A member may never have been made. Each ion has the lowest form that any start reached. Other isomers weren't searched for, and may lie lower. Thresholds of attachment aren't checked against measurements."], "members": [{"member": "e⁻ + Rh(PF3) → Rh + PF3⁻", "note": "The doublet of Rh lies too close to its quartet to be sure of its spin. One determinant may give only part of the spin–orbit lowering of the free Rh, so thresholds that produce it may be too high.", "ωB97M-V": 2.63, "PBE0-D3(BJ)": 2.37, "r²SCAN-D4": 2.5, "B2GP-PLYP-D3(BJ)": 2.72, "CCSD(T)": 2.68}, {"member": "e⁻ + Rh(PF3)2 → Rh(PF3) + PF3⁻", "ωB97M-V": 1.65, "PBE0-D3(BJ)": 1.79, "r²SCAN-D4": 1.98, "B2GP-PLYP-D3(BJ)": 1.95}, {"member": "e⁻ + Rh(PF3)3 → Rh(PF3)2 + PF3⁻", "ωB97M-V": 1.64, "PBE0-D3(BJ)": 1.61, "r²SCAN-D4": 1.69, "B2GP-PLYP-D3(BJ)": 1.79}, {"member": "e⁻ + Rh(PF3)4 → Rh(PF3)3 + PF3⁻", "ωB97M-V": 1.58, "PBE0-D3(BJ)": 1.58, "r²SCAN-D4": 1.62, "B2GP-PLYP-D3(BJ)": 1.83}], "agreement": {"margin": 0.05, "all methods": {"on_each_member's_sign": {"agree": 4, "disagree": 0}, "on_each_pair's_order": {"agree": 4, "disagree": 0, "too_close_to_tell": 2}}, "PBE0-D3(BJ) against ωB97M-V": {"on_each_member's_sign": {"agree": 4, "disagree": 0}, "on_each_pair's_order": {"agree": 4, "disagree": 0, "too_close_to_tell": 2}, "mean_difference": -0.0375, "mean_absolute_difference_as_percent_of_the_mean_size": 5.7, "mean_absolute_difference_in_changes_between_members_as_percent_of_their_mean_size": 38.9}, "r²SCAN-D4 against ωB97M-V": {"on_each_member's_sign": {"agree": 4, "disagree": 0}, "on_each_pair's_order": {"agree": 5, "disagree": 0, "too_close_to_tell": 1}, "mean_difference": 0.0725, "mean_absolute_difference_as_percent_of_the_mean_size": 7.3, "mean_absolute_difference_in_changes_between_members_as_percent_of_their_mean_size": 44.0}, "B2GP-PLYP-D3(BJ) against ωB97M-V": {"on_each_member's_sign": {"agree": 4, "disagree": 0}, "on_each_pair's_order": {"agree": 4, "disagree": 0, "too_close_to_tell": 2}, "mean_difference": 0.198, "mean_absolute_difference_as_percent_of_the_mean_size": 10.5, "mean_absolute_difference_in_changes_between_members_as_percent_of_their_mean_size": 23.1}}}, {"quantity": "the threshold at 0 K of dissociative ionisation, in eV", "methods_and_checks": ["A threshold is the least energy that an electron has to bring for the parts at rest, with no barrier or resonance calculated, and a negative one means that the step gives out energy. Single points in PySCF, in a triple-zeta basis with diffuse functions (quadruple zeta for CCSD(T)), on ωB97X-D3(BJ) structures, with a shared spin–orbit shift and, unless the value is vertical, zero-point energy. A member may never have been made. Each ion has the lowest form that any start reached. Other isomers weren't searched for, and may lie lower. The check that follows covers only the members that are marked as within it. On 16 measured thresholds of dissociative ionisation (of halomethanes, three hydrides and three carbonyls), ωB97M-V is off by a mean of 0.25 eV (2.1%), which passes the limit of 3% that was set beforehand, as do its trends."], "members": [{"member": "e⁻ + Rh(PF3) → Rh⁺ + PF3 + 2 e⁻", "note": "One determinant may give only part of the spin–orbit lowering of the free Rh⁺, so thresholds that produce it may be too high.", "ωB97M-V": 9.38, "PBE0-D3(BJ)": 9.69, "r²SCAN-D4": 10.03, "B2GP-PLYP-D3(BJ)": 9.78, "CCSD(T)": 9.67}, {"member": "e⁻ + Rh(PF3)2 → Rh(PF3)⁺ + PF3 + 2 e⁻", "ωB97M-V": 9.05, "PBE0-D3(BJ)": 9.3, "r²SCAN-D4": 9.58, "B2GP-PLYP-D3(BJ)": 9.55}, {"member": "e⁻ + Rh(PF3)3 → Rh(PF3)2⁺ + PF3 + 2 e⁻", "ωB97M-V": 8.78, "PBE0-D3(BJ)": 8.93, "r²SCAN-D4": 9.01, "B2GP-PLYP-D3(BJ)": 9.01}, {"member": "e⁻ + Rh(PF3)4 → Rh(PF3)3⁺ + PF3 + 2 e⁻", "ωB97M-V": 8.53, "PBE0-D3(BJ)": 8.72, "r²SCAN-D4": 8.83, "B2GP-PLYP-D3(BJ)": 8.9}], "agreement": {"margin": 0.05, "all methods": {"on_each_member's_sign": {"agree": 4, "disagree": 0}, "on_each_pair's_order": {"agree": 6, "disagree": 0}}, "PBE0-D3(BJ) against ωB97M-V": {"on_each_member's_sign": {"agree": 4, "disagree": 0}, "on_each_pair's_order": {"agree": 6, "disagree": 0}, "mean_difference": 0.225, "mean_absolute_difference_as_percent_of_the_mean_size": 2.5, "mean_absolute_difference_in_changes_between_members_as_percent_of_their_mean_size": 19.1}, "r²SCAN-D4 against ωB97M-V": {"on_each_member's_sign": {"agree": 4, "disagree": 0}, "on_each_pair's_order": {"agree": 6, "disagree": 0}, "mean_difference": 0.427, "mean_absolute_difference_as_percent_of_the_mean_size": 4.8, "mean_absolute_difference_in_changes_between_members_as_percent_of_their_mean_size": 52.8}, "B2GP-PLYP-D3(BJ) against ωB97M-V": {"on_each_member's_sign": {"agree": 4, "disagree": 0}, "on_each_pair's_order": {"agree": 6, "disagree": 0}, "mean_difference": 0.375, "mean_absolute_difference_as_percent_of_the_mean_size": 4.2, "mean_absolute_difference_in_changes_between_members_as_percent_of_their_mean_size": 29.8}}}, {"quantity": "the threshold at 0 K of dissociative attachment, with the electron on what remains, in eV", "methods_and_checks": ["A threshold is the least energy that an electron has to bring for the parts at rest, with no barrier or resonance calculated, and a negative one means that the step gives out energy. Single points in PySCF, in a triple-zeta basis with diffuse functions (quadruple zeta for CCSD(T)), on ωB97X-D3(BJ) structures, with a shared spin–orbit shift and, unless the value is vertical, zero-point energy. A member may never have been made. Each ion has the lowest form that any start reached. Other isomers weren't searched for, and may lie lower. Thresholds of attachment aren't checked against measurements."], "members": [{"member": "e⁻ + Rh(PF3) → Rh⁻ + PF3", "note": "One determinant may give only part of the spin–orbit lowering of the free Rh⁻, so thresholds that produce it may be too high.", "ωB97M-V": 1.26, "PBE0-D3(BJ)": 1.25, "r²SCAN-D4": 1.32, "B2GP-PLYP-D3(BJ)": 1.41, "CCSD(T)": 1.1}, {"member": "e⁻ + Rh(PF3)2 → Rh(PF3)⁻ + PF3", "ωB97M-V": 0.18, "PBE0-D3(BJ)": 0.3, "r²SCAN-D4": 0.33, "B2GP-PLYP-D3(BJ)": -0.08}, {"member": "e⁻ + Rh(PF3)3 → Rh(PF3)2⁻ + PF3", "ωB97M-V": -1.14, "PBE0-D3(BJ)": -1.02, "r²SCAN-D4": -1.01, "B2GP-PLYP-D3(BJ)": -1.4}, {"member": "e⁻ + Rh(PF3)4 → Rh(PF3)3⁻ + PF3", "ωB97M-V": -1.93, "PBE0-D3(BJ)": -1.75, "r²SCAN-D4": -1.73, "B2GP-PLYP-D3(BJ)": -2.01}], "agreement": {"margin": 0.05, "all methods": {"on_each_member's_sign": {"agree": 3, "disagree": 1}, "on_each_pair's_order": {"agree": 6, "disagree": 0}}, "PBE0-D3(BJ) against ωB97M-V": {"on_each_member's_sign": {"agree": 4, "disagree": 0}, "on_each_pair's_order": {"agree": 6, "disagree": 0}, "mean_difference": 0.102, "mean_absolute_difference_as_percent_of_the_mean_size": 9.5, "mean_absolute_difference_in_changes_between_members_as_percent_of_their_mean_size": 5.2}, "r²SCAN-D4 against ωB97M-V": {"on_each_member's_sign": {"agree": 4, "disagree": 0}, "on_each_pair's_order": {"agree": 6, "disagree": 0}, "mean_difference": 0.135, "mean_absolute_difference_as_percent_of_the_mean_size": 12.0, "mean_absolute_difference_in_changes_between_members_as_percent_of_their_mean_size": 4.0}, "B2GP-PLYP-D3(BJ) against ωB97M-V": {"on_each_member's_sign": {"agree": 3, "disagree": 1}, "on_each_pair's_order": {"agree": 6, "disagree": 0}, "mean_difference": -0.112, "mean_absolute_difference_as_percent_of_the_mean_size": 16.6, "mean_absolute_difference_in_changes_between_members_as_percent_of_their_mean_size": 12.9}}}]}